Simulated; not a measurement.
{"series": "Guests put into the same voids of amorphous Ti₄₇N₃₃O₂₀, in which only the guest changes", "guest": "Zn", "host": "amorphous Ti₄₇N₃₃O₂₀", "what": "One extra Zn atom, put in turn into each cell's roomiest void and the roomiest that lies 4.5 Å or more from that, and the lowest way that was found out of the place in which it comes to rest. That can be the site of a host atom, which it has pushed away. These are single hops, often uphill or with neighbours moving too, and not a path across the film.", "method": "Plane-wave PAW DFT in our DFT code, in neutral cells at the host's own lattice, with a Gaussian smearing of 0.1 eV and no vibrational terms. r²SCAN relaxed the atoms to about 0.025 eV/Å, and ran climbing-image elastic bands to 0.06, at the one k-point (¼, ¼, ¼) and without the program's default test that a top has only one unstable direction. Its energies are single points with a search for lower electronic states, on a shifted 2×2×2 mesh, with a smooth cutoff centred on 540 eV, and are extrapolated to no smearing. PBEsol and RPBE have the same structures, scaled to the host's volume in that functional, with no relaxation or search of their own, so a very low barrier can come out negative. They start from r²SCAN's state, or for a foreign guest from V to Ni afresh, with a moment on it.", "search": "The learned potential PET-MAD-S 1.6 let the guest fall, up to six times, to any lower state that it found within 2 Å or behind a barrier under 0.3 eV. It then pulled it in up to 16 directions until it rested in a well 2 Å or more away, and relaxed up to six of those paths. r²SCAN ran up to four of the lowest. From r²SCAN's start, another learned potential then made bands to up to 32 points around the guest, and r²SCAN ran up to three of the lowest. Where r²SCAN met a lower start, both searches proposed again from there, for up to six rounds in all. r²SCAN's lowest band from the last start that moves the guest 1.8 Å or more is given, with any that ends in a well preferred. In 2 of the voids a like guest's result pointed to a much lower path or site, so its path, or its whole structure with this guest in its place, was tried too, with more rounds from any lower start. ", "definitions": "The solution energy is the cell's with the guest, less the host's and that of an atom of the guest's element. Where the host relaxed to a lower state once the guest was taken out, that state is the reference (host_settled_by_eV). The barrier is the path's top over its start, and the top over the element is the sum of those two. Any settling of the glass along the path counts in its top and end. An element's reference is its crystal, relaxed in each functional: hexagonal close-packed Zn. A rate is (kT/h) exp(−barrier/kT), with that prefactor assumed, for a guest that is already at the start. It ignores the hop back, and so is no rate of diffusion. Neighbours lie within 0.45 Å of the sum of the two covalent radii. Charges and volumes are Bader's, and are null where the program warned of unstable basins at or beside the guest, and for Be, whose charges proved erratic. Moments are Hirshfeld's, and in a host that is otherwise no magnet a small one on the cell alone may be an artefact. atoms_near lists those within 3.6 Å of the guest, by their x, y and z from it in Å. band is at the one k-point, and gives each image's distance of the guest from its start in Å, and its energy in eV. Of the other bands, an unfinished one was usually stopped as too high, so its top is no saddle, and one to no well ends under 0.05 eV below its top. band's_warnings are the program's own codes. estimated_change_at_a_relaxed_volume_eV comes from the pressures and the bulk modulus, and isn't included in any value.", "lab_check": "This missed its check. It rests on three loose measurements of Cu's activation energy, with a mark of 25% on average. The last probably includes the energy of solution, and our mean top over the element is 58% under it. We found no value that we could use for amorphous Ta–N, Ta–Si–N, Ti–Si–N, W–N or a carbide. In 32 scored cases in metallic glasses the same barrier was on average 53% off, and too low in all. So these single hops' barriers and rates shouldn't be taken for those of long-range diffusion. No solution energy was checked.", "known_errors": "Sites differ, so in nitrides and carbides a case's mean solution energy has a standard error of about 0.24 eV (34% of its typical size), and its mean barrier one of 0.23 eV (18%). In other hosts those are 0.16 eV (26%) and 0.18 eV (16%). A missed path leaves a barrier too high, and a missed site leaves a solution energy too high and usually its barrier too low. A settling of the glass that no run exposed counts as binding, and leaves a solution energy too low. The later rounds of the search lowered the first round's top by over 0.1 eV in 161 of 791 voids. In 5% of hops the motion across the top is chiefly the host's, so the barrier of the guest's own step may differ. In 15 cases, a search twice as hard from another seed moved 90 solution energies by a mean of 0.24 eV (31% of their mean size): 22 down and 14 up by over 0.1 eV, and at worst by 2.0. It moved 88 barriers by a mean of 0.29 eV (22% of their mean size): 22 down and 24 up by over 0.1 eV, and at worst by 2.5. It moved those 15 cases' mean barriers by a mean of 0.16 eV (12% of their mean size). Going from the one k-point to the mesh moved 1309 barriers of voids and vacancies by a mean of 0.05 eV (5% of their mean size), and a 3×3×3 mesh then moved 16 voids' barriers by a mean of 0.02 eV (1% of their mean size). VASP's r²SCAN, on the same structures, differed from 23 barriers by a mean of 0.005 eV (0.5% of their mean size). The test of a top's order left 13 voids' barriers unchanged, 12 of them in metallic glasses. Three more, in trial cells of nitrides, gave no comparison, as the repeat found a lower start. No larger cell was tried.", "the_host": {"cells": "3 periodic cells with no surface, chosen from four or five for a low energy and no strong Bragg peak, though so small a cell can be partly ordered or demixed. Learned potentials quenched them from the melt (NEP89, under 1 GPa, at about 400 K/ps; PET-MAD-S 1.6 at about 700 K/ps), with springs to keep hot anions from pairing. The learned PET-MAD-S 1.6 annealed each briefly and kept whichever of 400 or more local disturbances, swaps of unlike atoms among them, lowered it, and r²SCAN relaxed it to about zero stress. Such a glass can still settle further, and a deposited film can be more porous, less pure or crystalline.", "atoms_in_a_cell": {"N": 40, "O": 24, "Ti": 56}, "in_r²SCAN_without_spin": {"density_g_cm3": 4.66, "one_cell's_rough_bulk_modulus_GPa": 180, "states_at_the_Fermi_level_per_eV_and_atom": 0.39, "mean_Bader_charges_e": {"N": -1.72, "O": -1.32, "Ti": 1.79}}}, "over_the_voids": {"solution_energy_eV": {"count": 6, "mean": {"PBEsol": 0.97, "RPBE": 1.41}, "r²SCAN's_range": [0.42, 1.88], "r²SCAN's_standard_error": 0.22, "methods'_agreement_beyond_0.05_eV": {"on_each_member's_sign": {"agree": 6, "disagree": 0}, "on_each_pair's_order": {"agree": 14, "disagree": 0, "too_close_to_tell": 1}}}, "barrier_eV": {"count": 6, "mean": {"PBEsol": 1.27, "RPBE": 1.23}, "r²SCAN's_range": [2.27], "r²SCAN's_standard_error": 0.32, "methods'_agreement_beyond_0.05_eV": {"on_each_member's_sign": {"agree": 6, "disagree": 0}, "on_each_pair's_order": {"agree": 13, "disagree": 1, "too_close_to_tell": 1}}}, "top_over_the_element_eV": {"count": 6, "mean": {"r²SCAN": 2.5, "PBEsol": 2.24, "RPBE": 2.64}, "r²SCAN's_range": [1.77], "r²SCAN's_standard_error": 0.28, "methods'_agreement_beyond_0.05_eV": {"on_each_member's_sign": {"agree": 6, "disagree": 0}, "on_each_pair's_order": {"agree": 14, "disagree": 0, "too_close_to_tell": 1}}}}, "voids": [{"cell": 1, "doubts": ["Some of these results are doubtful; see the notes after them."], "solution_energy_eV": {"r²SCAN": 0.42, "PBEsol": 0.11, "RPBE": 0.64}, "barrier_eV": {"r²SCAN": 2.27, "PBEsol": 2.21, "RPBE": 2.15}, "top_over_the_element_eV": {"r²SCAN": 2.69, "PBEsol": 2.32, "RPBE": 2.79}, "end_over_start_eV": {"r²SCAN": 1.84, "PBEsol": 1.98, "RPBE": 1.66}, "log10_of_the_hop's_rate_per_s": {"100 °C": {"r²SCAN": -17.8, "PBEsol": -16.9, "RPBE": -16.1, "spread": 1.7}, "400 °C": {"r²SCAN": -3.9, "PBEsol": -3.4, "RPBE": -2.9, "spread": 1.0}}, "host_settled_by_eV": {"r²SCAN": 0.32}, "in_r²SCAN": {"start's_distance_from_the_void_Å": 0.3, "at_the_start": {"neighbours": {"N": {"count": 3, "shortest_Å": 2.09, "mean_Å": 2.17}, "Ti": {"count": 9, "shortest_Å": 2.63, "mean_Å": 2.9}}, "charge_e": 0.29, "volume_Å³": 13.6, "moment_μB": 0.0, "cell's_moment_μB": 0.7}, "host_atoms_displaced_over_1_Å_at_the_start": {"N": 3, "Ti": 1}, "rise_in_the_cell's_pressure_on_insertion_GPa": -0.14, "estimated_change_at_a_relaxed_volume_eV": {"solution_energy": -0.01, "barrier": 0.1}, "at_the_top": {"neighbours": {"N": {"count": 3, "shortest_Å": 1.92, "mean_Å": 2.0}, "O": {"count": 1, "shortest_Å": 2.0, "mean_Å": 2.0}, "Ti": {"count": 5, "shortest_Å": 2.45, "mean_Å": 2.63}}, "charge_e": 1.03, "volume_Å³": 9.5, "moment_μB": 0.0, "cell's_moment_μB": 1.2, "atoms_near": "N -0.43 -1.87 -0.14; N 0.83 1.73 -0.23; O -1.91 0.59 -0.11; N 0.03 -0.05 2.13; Ti 1.84 1.01 1.26; Ti -1.40 -1.24 1.85; N 2.46 -0.76 0.64; Ti -1.05 2.34 -0.72; Ti 1.59 -2.07 -0.62; Ti -0.79 -1.55 -2.09; N 1.22 -1.30 -2.50; N -1.11 0.25 -3.09; Ti -2.65 0.43 -1.98; Ti -2.66 1.43 1.55"}, "moving_most_across_the_top": "Ti, 2.6 Å from the guest", "at_the_end": {"neighbours": {"N": {"count": 3, "shortest_Å": 1.9, "mean_Å": 1.98}, "O": {"count": 1, "shortest_Å": 1.93, "mean_Å": 1.93}, "Ti": {"count": 7, "shortest_Å": 2.58, "mean_Å": 2.9}}, "charge_e": 1.08, "volume_Å³": 10.0, "moment_μB": 0.0, "cell's_moment_μB": 1.6}, "jump_Å": 3.39, "neighbours_left_behind": 9, "other_atoms_that_moved_over_1_Å": ["Ti 1.6"], "band": [[0.0, 0.0], [0.3, 0.22], [1.0, 0.9], [1.6, 1.47], [2.1, 1.86], [2.5, 2.14], [2.8, 2.34], [3.0, 2.09], [3.2, 1.96], [3.3, 1.91], [3.4, 1.92]], "band's_warnings": ["neb_end_point"], "other_bands'_tops_eV": ["2.78 (unfinished)", "3.05 (unfinished)", "3.02 (unfinished)"], "proposed_paths_that_gave_no_band": 1, "moved_with_spin": false, "rise_in_the_cell's_pressure_from_start_to_top_GPa": 1.32}, "notes_on_the_results": {"doubts": ["The host settled by 0.3 eV around this guest, so its cell is no longer quite the one that other guests met."]}}, {"cell": 1, "solution_energy_eV": {"r²SCAN": 0.74, "PBEsol": 0.61, "RPBE": 0.98}, "barrier_eV": {"r²SCAN": 1.03, "PBEsol": 0.76, "RPBE": 1.03}, "top_over_the_element_eV": {"r²SCAN": 1.77, "PBEsol": 1.37, "RPBE": 2.01}, "end_over_start_eV": {"r²SCAN": 0.88, "PBEsol": 0.28, "RPBE": 0.86}, "log10_of_the_hop's_rate_per_s": {"100 °C": {"r²SCAN": -1.0, "PBEsol": 2.6, "RPBE": -1.0, "spread": 3.6}, "400 °C": {"r²SCAN": 5.5, "PBEsol": 7.5, "RPBE": 5.5, "spread": 2.0}}, "host_settled_by_eV": {"r²SCAN": 0.07}, "in_r²SCAN": {"start's_distance_from_the_void_Å": 3.4, "at_the_start": {"neighbours": {"O": {"count": 1, "shortest_Å": 2.04, "mean_Å": 2.04}, "Ti": {"count": 6, "shortest_Å": 2.61, "mean_Å": 2.8}}, "charge_e": -0.04, "volume_Å³": 16.3, "moment_μB": 0.0, "cell's_moment_μB": 1.0}, "host_atoms_displaced_over_1_Å_at_the_start": {"O": 1, "Ti": 1}, "rise_in_the_cell's_pressure_on_insertion_GPa": 0.6, "estimated_change_at_a_relaxed_volume_eV": {"solution_energy": -0.01, "barrier": 0.01}, "at_the_top": {"neighbours": {"N": {"count": 2, "shortest_Å": 1.98, "mean_Å": 2.18}, "Ti": {"count": 7, "shortest_Å": 2.53, "mean_Å": 2.74}}, "charge_e": -0.18, "volume_Å³": 16.7, "moment_μB": 0.0, "cell's_moment_μB": 0.4}, "moving_most_across_the_top": "O, 3.2 Å from the guest", "at_the_end": {"neighbours": {"N": {"count": 2, "shortest_Å": 2.13, "mean_Å": 2.14}, "Ti": {"count": 8, "shortest_Å": 2.55, "mean_Å": 2.8}}, "charge_e": -0.21, "volume_Å³": 16.7, "moment_μB": 0.0, "cell's_moment_μB": 1.3}, "jump_Å": 3.24, "neighbours_left_behind": 5, "other_atoms_that_moved_over_1_Å": ["O 1.5"], "band": [[0.0, 0.0], [0.1, 0.35], [0.3, 0.46], [1.1, 0.87], [2.0, 0.99], [2.8, 0.97], [3.0, 1.06], [3.1, 1.0], [3.2, 0.88], [3.3, 0.79], [3.2, 0.86]], "band's_warnings": ["neb_end_point"], "other_bands'_tops_eV": ["1.58", "1.15 (to no well)", "1.43 (to no well)", "2.16 (unfinished)"], "moved_with_spin": false, "rise_in_the_cell's_pressure_from_start_to_top_GPa": -0.53}}, {"cell": 2, "solution_energy_eV": {"r²SCAN": 1.49, "PBEsol": 1.25, "RPBE": 1.71}, "barrier_eV": {"PBEsol": 2.27, "RPBE": 1.89}, "top_over_the_element_eV": {"PBEsol": 3.52, "RPBE": 3.6}, "end_over_start_eV": {"PBEsol": 2.04, "RPBE": 1.58}, "log10_of_the_hop's_rate_per_s": {"100 °C": {"r²SCAN": -16.7, "PBEsol": -17.7, "RPBE": -12.7, "spread": 5.0}, "400 °C": {"r²SCAN": -3.3, "PBEsol": -3.8, "RPBE": -1.0, "spread": 2.8}}, "in_r²SCAN": {"start's_distance_from_the_void_Å": 0.3, "at_the_start": {"neighbours": {"O": {"count": 2, "shortest_Å": 2.02, "mean_Å": 2.15}, "Ti": {"count": 7, "shortest_Å": 2.59, "mean_Å": 2.86}}, "charge_e": 0.28, "volume_Å³": 14.7, "moment_μB": 0.0, "cell's_moment_μB": 0.6}, "host_atoms_displaced_over_1_Å_at_the_start": {"O": 1}, "rise_in_the_cell's_pressure_on_insertion_GPa": 0.37, "estimated_change_at_a_relaxed_volume_eV": {"solution_energy": 0.0, "barrier": -0.09}, "at_the_top": {"neighbours": {"N": {"count": 3, "shortest_Å": 2.01, "mean_Å": 2.09}, "O": {"count": 1, "shortest_Å": 2.22, "mean_Å": 2.22}, "Ti": {"count": 7, "shortest_Å": 2.64, "mean_Å": 2.88}}, "charge_e": 0.64, "volume_Å³": 13.0, "moment_μB": 0.0}, "moving_most_across_the_top": "N, 2.0 Å from the guest", "at_the_end": {"neighbours": {"N": {"count": 3, "shortest_Å": 1.97, "mean_Å": 2.09}, "O": {"count": 1, "shortest_Å": 2.24, "mean_Å": 2.24}, "Ti": {"count": 6, "shortest_Å": 2.56, "mean_Å": 2.81}}, "charge_e": 0.59, "volume_Å³": 13.0, "moment_μB": 0.0}, "jump_Å": 2.77, "neighbours_left_behind": 6, "other_atoms_that_moved_over_1_Å": ["Ti 2.1", "O 1.3", "N 1.2"], "band": [[0.0, 0.0], [0.2, 0.24], [0.4, 1.41], [0.6, 1.21], [0.7, 1.16], [1.3, 1.46], [1.9, 1.66], [2.2, 1.91], [2.4, 2.2], [2.6, 2.11], [2.8, 2.0]], "other_bands'_tops_eV": ["2.48", "2.84", "1.01 (to no well)", "1.07 (to no well)", "1.32 (to no well)", "2.85 (unfinished)", "2.93 (unfinished)"], "moved_with_spin": false, "rise_in_the_cell's_pressure_from_start_to_top_GPa": 1.62}}, {"cell": 2, "doubts": ["Some of these results are doubtful; see the notes after them."], "solution_energy_eV": {"r²SCAN": 1.09, "PBEsol": 0.89, "RPBE": 1.35}, "barrier_eV": {"PBEsol": 1.34, "RPBE": 1.25}, "top_over_the_element_eV": {"r²SCAN": 2.41, "PBEsol": 2.23, "RPBE": 2.6}, "end_over_start_eV": {"r²SCAN": 1.16, "PBEsol": 1.33}, "log10_of_the_hop's_rate_per_s": {"100 °C": {"r²SCAN": -4.8, "PBEsol": -5.2, "RPBE": -4.0, "spread": 1.2}, "400 °C": {"r²SCAN": 3.3, "PBEsol": 3.1, "RPBE": 3.8, "spread": 0.7}}, "in_r²SCAN": {"start's_distance_from_the_void_Å": 1.1, "at_the_start": {"neighbours": {"N": {"count": 2, "shortest_Å": 1.99, "mean_Å": 2.13}, "O": {"count": 1, "shortest_Å": 2.17, "mean_Å": 2.17}, "Ti": {"count": 6, "shortest_Å": 2.42, "mean_Å": 2.81}}, "charge_e": 0.17, "volume_Å³": 15.8, "moment_μB": 0.0, "cell's_moment_μB": 0.1}, "host_atoms_displaced_over_1_Å_at_the_start": {"O": 1}, "rise_in_the_cell's_pressure_on_insertion_GPa": 0.65, "estimated_change_at_a_relaxed_volume_eV": {"solution_energy": -0.01, "barrier": -0.01}, "at_the_top": {"neighbours": {"N": {"count": 1, "shortest_Å": 2.03, "mean_Å": 2.03}, "O": {"count": 1, "shortest_Å": 2.07, "mean_Å": 2.07}, "Ti": {"count": 6, "shortest_Å": 2.46, "mean_Å": 2.73}}, "charge_e": -0.03, "volume_Å³": 17.2, "moment_μB": 0.0, "atoms_near": "N -0.58 1.87 0.53; O 2.02 -0.40 0.20; Ti -2.01 1.16 -0.82; Ti -0.24 -0.69 -2.57; Ti 1.24 -2.37 0.00; Ti 1.42 -0.46 2.26; Ti 2.16 0.39 -1.72; N -0.50 -0.13 2.80; O -2.71 0.67 1.01; Ti -0.12 1.92 2.36; O 0.22 -2.49 -1.87; O -0.70 -3.08 0.60; O 1.72 1.50 2.27; Ti -0.59 -2.24 2.44; O -1.97 0.41 -2.78; N 2.77 2.17 -0.73"}, "moving_most_across_the_top": "O, 3.0 Å from the guest", "at_the_end": {"neighbours": {"O": {"count": 1, "shortest_Å": 2.19, "mean_Å": 2.19}, "Ti": {"count": 7, "shortest_Å": 2.49, "mean_Å": 2.79}}, "charge_e": -0.32, "volume_Å³": 18.6, "moment_μB": 0.0, "cell's_moment_μB": 0.6}, "jump_Å": 2.55, "neighbours_left_behind": 6, "other_atoms_that_moved_over_1_Å": ["O 1.9"], "band": [[0.0, 0.0], [0.1, 0.07], [0.7, 0.14], [1.1, 0.39], [1.2, 1.06], [1.2, 1.29], [1.4, 1.16], [1.9, 1.15], [2.4, 1.07], [2.5, 1.14]], "band's_warnings": ["neb_end_point"], "other_bands'_tops_eV": ["1.66", "1.69", "1.57 (unfinished)", "2.01 (unfinished)", "2.80 (unfinished)", "2.83 (unfinished)"], "moved_with_spin": false, "rise_in_the_cell's_pressure_from_start_to_top_GPa": 0.33}, "notes_on_the_results": {"doubts": ["The motion across the top is chiefly that of other atoms, so the barrier of the hopping atom's own step may differ."]}}, {"cell": 3, "barrier_eV": {"PBEsol": 0.47, "RPBE": 0.55}, "end_over_start_eV": {"PBEsol": 0.17, "RPBE": 0.21}, "log10_of_the_hop's_rate_per_s": {"100 °C": {"r²SCAN": 7.5, "PBEsol": 6.6, "RPBE": 5.4, "spread": 2.1}, "400 °C": {"r²SCAN": 10.2, "PBEsol": 9.7, "RPBE": 9.0, "spread": 1.2}}, "in_r²SCAN": {"start's_distance_from_the_void_Å": 3.3, "at_the_start": {"neighbours": {"N": {"count": 1, "shortest_Å": 1.99, "mean_Å": 1.99}, "O": {"count": 2, "shortest_Å": 1.94, "mean_Å": 2.05}, "Ti": {"count": 5, "shortest_Å": 2.54, "mean_Å": 2.73}}, "charge_e": 0.5, "volume_Å³": 12.6, "moment_μB": 0.0, "cell's_moment_μB": 0.3}, "host_atoms_displaced_over_1_Å_at_the_start": {}, "rise_in_the_cell's_pressure_on_insertion_GPa": 1.06, "estimated_change_at_a_relaxed_volume_eV": {"solution_energy": -0.02, "barrier": 0.01}, "at_the_top": {"neighbours": {"N": {"count": 1, "shortest_Å": 2.15, "mean_Å": 2.15}, "O": {"count": 3, "shortest_Å": 1.95, "mean_Å": 2.07}, "Ti": {"count": 7, "shortest_Å": 2.57, "mean_Å": 2.93}}, "charge_e": 1.02, "volume_Å³": 10.3, "moment_μB": 0.0, "cell's_moment_μB": 1.6}, "moving_most_across_the_top": "the guest", "at_the_end": {"neighbours": {"O": {"count": 4, "shortest_Å": 1.91, "mean_Å": 1.97}, "Ti": {"count": 5, "shortest_Å": 2.72, "mean_Å": 2.94}}, "charge_e": 1.24, "volume_Å³": 10.0, "moment_μB": 0.0, "cell's_moment_μB": 1.5}, "jump_Å": 2.44, "neighbours_left_behind": 5, "other_atoms_that_moved_over_1_Å": [], "band": [[0.0, 0.0], [0.3, 0.24], [0.8, 0.45], [1.4, 0.39], [1.8, 0.38], [2.2, 0.16], [2.4, 0.07]], "other_bands'_tops_eV": ["0.51", "0.78 (unfinished)", "0.84 (unfinished)", "1.63 (unfinished)"], "moved_with_spin": false, "rise_in_the_cell's_pressure_from_start_to_top_GPa": -0.14}}, {"cell": 3, "solution_energy_eV": {"r²SCAN": 1.88, "PBEsol": 1.69, "RPBE": 2.08}, "barrier_eV": {"r²SCAN": 0.65, "PBEsol": 0.56, "RPBE": 0.53}, "top_over_the_element_eV": {"r²SCAN": 2.53, "PBEsol": 2.25, "RPBE": 2.61}, "end_over_start_eV": {"r²SCAN": 0.19, "PBEsol": 0.28, "RPBE": 0.27}, "log10_of_the_hop's_rate_per_s": {"100 °C": {"r²SCAN": 4.1, "PBEsol": 5.4, "RPBE": 5.8, "spread": 1.7}, "400 °C": {"r²SCAN": 8.3, "PBEsol": 9.0, "RPBE": 9.2, "spread": 0.9}}, "in_r²SCAN": {"start's_distance_from_the_void_Å": 0.3, "at_the_start": {"neighbours": {"N": {"count": 2, "shortest_Å": 2.04, "mean_Å": 2.06}, "Ti": {"count": 8, "shortest_Å": 2.5, "mean_Å": 2.74}}, "charge_e": 0.0, "volume_Å³": 14.3, "moment_μB": 0.0, "cell's_moment_μB": 0.6}, "host_atoms_displaced_over_1_Å_at_the_start": {}, "rise_in_the_cell's_pressure_on_insertion_GPa": 1.02, "estimated_change_at_a_relaxed_volume_eV": {"solution_energy": -0.02, "barrier": -0.01}, "at_the_top": {"neighbours": {"O": {"count": 1, "shortest_Å": 1.94, "mean_Å": 1.94}, "Ti": {"count": 6, "shortest_Å": 2.39, "mean_Å": 2.74}}, "charge_e": 0.31, "volume_Å³": 13.6, "moment_μB": 0.0}, "moving_most_across_the_top": "the guest", "at_the_end": {"neighbours": {"N": {"count": 1, "shortest_Å": 1.9, "mean_Å": 1.9}, "O": {"count": 2, "shortest_Å": 1.9, "mean_Å": 2.04}, "Ti": {"count": 7, "shortest_Å": 2.49, "mean_Å": 2.74}}, "charge_e": 0.5, "volume_Å³": 12.4, "moment_μB": 0.0, "cell's_moment_μB": 0.4}, "jump_Å": 2.68, "neighbours_left_behind": 7, "other_atoms_that_moved_over_1_Å": [], "band": [[0.0, 0.0], [0.3, 0.06], [0.9, 0.38], [1.5, 0.66], [2.0, 0.44], [2.4, 0.24], [2.7, 0.17]], "other_bands'_tops_eV": ["0.66", "1.61 (unfinished)", "2.33 (unfinished)"], "moved_with_spin": false, "rise_in_the_cell's_pressure_from_start_to_top_GPa": 0.17}}], "run_times": ["a search for paths on the learned potential PET-MAD-S 1.6 (121 atoms): 4,058 s on 16 vCPUs (AMD EPYC).", "r²SCAN relaxations and elastic bands in our DFT code, for a guest in a void, 19 runs (121 atoms): 27 to 138 s each on one H100.", "searches for saddles and their ends with a learned potential, and not DFT, 8 runs (121 atoms): 36 to 84 s each on one shared H100.", "searches for lower electronic states, and single points in r²SCAN, PBEsol and RPBE, in our DFT code, 9 runs (120 to 121 atoms): 59 to 237 s each on one H100.", "a search for paths on the learned potential PET-MAD-S 1.6, 3 runs (121 atoms): 1,585 to 2,489 s each on 4 vCPUs (AMD EPYC).", "r²SCAN relaxation of an element's crystal in our DFT code (2 atoms): 49 s on 8 vCPUs (Intel Xeon).", "PBEsol relaxation of an element's crystal in our DFT code (2 atoms): 19 s on 8 vCPUs (AMD EPYC).", "RPBE relaxation of an element's crystal in our DFT code (2 atoms): 20 s on 8 vCPUs (AMD EPYC).", "searches for lower electronic states, and single points in r²SCAN, PBEsol and RPBE, in our DFT code, 3 runs (120 atoms): 40 to 101 s each on one H200."]}